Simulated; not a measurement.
{"formula": "Zr2MnSi2", "space_group": "C2/m", "property": "electric field gradients and quadrupole couplings", "method": {"name": "r²SCAN", "program": "dft", "known_error": "In our tests on 74 crystals, none a known magnet or with a U, 83 quadrupole couplings lay typically 10% from the measured ones, but small ones can be far off, and in four salts with nearly degenerate d orbitals Fe's Mössbauer splittings were mostly 1.6 to 3 times too large."}, "notes": ["The gradients are for atoms at rest. Vzz is the tensor's principal value of largest size. A coupling is the size of eQVzz/h, for the isotope's tabulated quadrupole moment Q (Stone, IAEA, INDC(NDS)-0833, 2021). A site's number counts its element's sites in the structure's order.", "The gradients are those of the magnetic state, whose order, uneven filling of the orbitals or slight distortion can give a site a gradient or an asymmetry that the structure's symmetry forbids. Where it makes a site's atoms differ, the largest is given. An NQR line leaves out the hyperfine field of that order, which would split it.", "The remaining notes are on the crystal's structure and ground state.", "r²SCAN can give a metal moments that are too large, or that the real one lacks, and can choose the wrong order."], "caution": "Some of these results are doubtful; see the notes after them.", "values": {"sites": {"Zr1": {"Vzz_1e21_V_per_m2": 2.64, "asymmetry": 0.77, "isotope": "91Zr", "quadrupole_coupling_size_MHz": 11.2, "highest_NQR_line_MHz": 3.09}, "Zr2": {"Vzz_1e21_V_per_m2": -3.92, "asymmetry": 0.28, "isotope": "91Zr", "quadrupole_coupling_size_MHz": 16.7, "highest_NQR_line_MHz": 4.93}, "Mn": {"Vzz_1e21_V_per_m2": -2.3, "asymmetry": 0.38, "Vzz_axis": "at 61° to its shortest bond (to Si)", "isotope": "55Mn", "quadrupole_coupling_size_MHz": 18.4, "highest_NQR_line_MHz": 5.37}, "Si1": {"Vzz_1e21_V_per_m2": 2.11, "asymmetry": 0.82}, "Si2": {"Vzz_1e21_V_per_m2": 2.26, "asymmetry": 0.13}}}, "structure": {"cell": {"a": 10.364, "b": 3.857, "c": 9.598, "beta": 118.75}, "sites": [["Zr", "4i", 0.0073, 0, 0.177], ["Zr", "4i", 0.1925, 0, 0.6063], ["Mn", "4i", 0.2791, 0, 0.1278], ["Si", "4i", 0.3683, 0, 0.9331], ["Si", "4i", 0.4827, 0, 0.6158]], "relaxed_in": "r²SCAN", "starting_structure": "a guess, made by putting other elements into another crystal's structure, and relaxing or resizing it with learned potentials"}, "ground_state": {"method": "r²SCAN", "program": "dft", "energy_above_hull_meV_per_atom": 45, "magnetic_order": "antiferromagnetic"}, "notes_on_the_results": {"notes": ["By Löwdin's projections, Mn's d orbitals hold 5.80 electrons, and dxy + dx²−y² − (dxz + dyz)/2 − dz² is −0.08, with z along the axis of Vzz. These counts move charge from anions to cations, so they compare only between sites with like neighbours, and to about 0.03 electron. A positive imbalance makes Vzz more positive, but uneven p orbitals, which aren't counted, often outweigh it.", "At Zr1, Zr2, Si1 and Si2, a coarser mesh of k-points may change the gradient by up to a quarter, or by 0.04 × 10²¹ V/m² where it is small.", "Where the asymmetry is near 1, Vzz's sign and axis say little."]}, "run_times": {"this_property": ["r²SCAN single point with electric field gradients, 2 runs (20 atoms, spin-polarised): 63 s (588 k-points) and 68 s (270 k-points) on 16 vCPUs (AMD EPYC).", "r²SCAN single point (20 atoms, 320 k-points, spin-polarised): 51 s on 16 vCPUs (AMD EPYC).", "Together these used 49 vCPU-minutes."]}}